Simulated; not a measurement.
{"property": "core-level binding energies and their shifts (XPS)", "surface": "α-cristobalite SiO₂(101) with 4.9 single silanols per nm²", "species": "Al2Me6 (trimethylaluminium dimer), adsorbed whole. 1 of its Al is bonded to 1 O of the surface. Within the adsorbate 1 Al–C bond opened.", "structure_from": "r²SCAN+rVV10 in our DFT code relaxed it, after a search with a learned potential. It's the lowest structure found in which the adsorbate stays whole, and its reactions, which may lead lower, weren't searched for. In that functional it lies at -0.73 eV from the clean slab and the free adsorbate.", "series": ["Core levels after adsorption of Al2Me6 on the metals, nitrides and oxides that meet in selective deposition, changing the surface"], "slab": "The slab was cut from the bulk crystal, with two sheets of tetrahedra. Its lowest layers are held at the bulk's places, and their cut bonds are capped with H. Its top was annealed with the learned potential PET-MAD-S 1.6, and r²SCAN+rVV10 then chose among several forms. Here its cell has 64 O, 32 Si, 34 H, 2 Al and 6 C in all, on 1.63 nm², which makes 0.61 of the added species per nm².", "definition": "A binding energy is the energy that takes one electron out of that atom's core shell, with the other electrons relaxed and the nuclei held, as in the main line of an X-ray photoelectron spectrum (XPS). It counts from the clean face's vacuum level, with the substrate's own lines held where they are on the clean face, as spectra are aligned in practice. A measured spectrum counts from the sample's Fermi level, and so lies several eV lower, so it's the distances between the lines here, the substrate's included, that compare with one. A shift is this line less the other, so that a positive one is a higher binding energy. Its initial-state part is the change in the depth of the shell's Kohn–Sham level without a hole, and its final-state part is the rest, which is negative where the hole is better screened. Satellites, multiplets and vibrations are left out.", "method": "Plane-wave PAW DFT in VASP 6.6.1, in r²SCAN, HSE06 and PBEsol, all on that one structure, with a cutoff of 450 eV, real-space projectors, Gaussian smearing of 0.05 eV, the Γ point, and the Coulomb kernel cut off across the vacuum. The PAW files are O, Si_GW, H, Al_GW and C. Each energy is the difference of two self-consistent total energies, with and without the hole (ΔSCF). The hole is spherical and has no spin, and the rest of the core is frozen. The runs have no spin. The electron leaves the slab. Our own classical correction turns the thin slab, with a hole in every cell, into a thick solid with one hole. It treats the hole as a charge in a layered dielectric (after Komsa and Pasquarello, Phys. Rev. Lett. 110, 095505, 2013), whose permittivity is the slab's own answer to a field in r²SCAN. With a hole the bands' fillings are held, with few or no empty bands, so VASP's warnings of too few bands and of their order are expected. The energy is minimised until a step gains under 3 meV, or for at most 16 steps (twice, if those still gain over 30), in PBEsol from the ground state's orbitals, and then in each other functional from the last one's. That aims at the state which grows out of the ground state, though where the hole pulls an empty level down, electrons can drift into it. Charges are Bader's, from critic2, and count the hole's own. They're only a rough guide to a shift, since a hole makes its atom's basin swell, and the border between two atoms of one element moves easily. So a species' gain of Bader electrons overstates what the hole draws from the slab, most of all where its atom is bonded to the surface. A bond here is a distance within about 0.4 Å of the sum of two covalent radii.", "scale": "The calculation gives only differences, so each functional is made to match one measured line of each element, which no shift depends on: Al 2p3/2 at 72.7 eV from the Fermi level in aluminium (as given by Preobrajenski et al., 2021), with HSE06 made to match r²SCAN on AlCl3 gas instead; C 1s at 290.84 eV in CH4 gas (as given by Wang and Chong, 2025); O 1s at 539.9 eV in H2O gas (as given by Ozaki et al., 2016); Si 2p3/2 at 107.1 eV in SiH4 gas (our estimate from the 107.3 eV that Ozaki et al., 2016 give for Si 2p, which we take for the doublet's centre). ", "known_errors": "Our lab check was on OH, water and small molecules on oxides, half of them on TiO₂. r²SCAN missed 14 measured shifts between two lines of one element in one sample by 0.30 eV on average, or 11% of their mean size (HSE06 by 0.31 eV and PBEsol by 0.29 eV), and by 1.1 at most, and had the right sign in 14 of the 14 of 0.2 eV or more. It missed 4 distances between lines of unlike elements by 0.34 eV on average, or 0.16% (HSE06 by 0.26 eV and PBEsol by 0.53 eV), and by 0.5 at most. That met our own marks. It had no case like this one, with such a species on this sort of substrate, so these values' errors may be larger. The scale of Al is set in a metallic crystal, and carries over to other materials less well. On such scales r²SCAN's binding energies of gases were off from measurements by -0.1 to +0.1 eV for Sn, -1.2 to -0.3 eV for Ti, -1.1 to -0.3 eV for Cr, +0.3 to +0.4 eV for Fe and +0.2 to +0.9 eV for Co (at most 0.3%), and no other element was tested. A distance between such a line and another element's has that error too, and shifts between like compounds should be surer. On the molecules by which we chose the PAW files, r²SCAN's shifts differed on average from those of all-electron PySCF, whose whole core relaxes, by 0.15 eV for Al (6%; 6 molecules; 0.09 eV in the final-state part alone), 0.05 eV for C (1%; 10 molecules; 0.03 eV in the final-state part alone), 0.03 eV for O (2%; 8 molecules; 0.05 eV in the final-state part alone) and 0.18 eV for Si (7%; 6 molecules; 0.11 eV in the final-state part alone). In tests on a few insulators and semiconductors, a line moved by 0.03 eV on average and 0.16 at most with the holes twice as far apart, at the same coverage (21 holes, in PBEsol); by 0.03 eV on average and 0.10 at most with a thicker slab (9 holes, in PBEsol); by 0.01 eV on average and 0.08 at most with a finer k-mesh (15 holes, in PBEsol); by 0.03 eV on average and 0.13 at most with a cutoff of 600 eV and exact projectors (9 holes, in r²SCAN). Between our thin slabs of one compound, the distance of the substrate's own lines from each other varies by up to about 0.4 eV (0.7 in SrTiO₃). No shift of a surface species from a free molecule was checked against measurements, and such a one also has the error of the face's vacuum level. The lines are for this coverage, and include the field of the species in the other cells. In three PBEsol tests outside metals, a quarter of the coverage moved a line by 0.14 to 0.37 eV, or 14 to 27% of the species' change to the vacuum level. A line also depends on its structure: bonds 0.02 Å shorter moved one molecule's Hf 4f by 0.22 eV.", "doubts_on_the_structure": ["It counts as whole, but has 1 Al–C bond stretched by over 18%, and so has gone part of the way to a reaction."], "substrate": {"about": "Its own lines are of a hole on one atom near the clean slab's middle, which is only 4 Å under its outermost atoms, moved by their initial-state shifts to the mean of that element's atoms there.", "binding_energy_eV": {"Si 2p3/2": {"r²SCAN": 108.64, "HSE06": 108.69, "PBEsol": 108.4}, "O 1s": {"r²SCAN": 537.97, "HSE06": 537.95, "PBEsol": 537.94}}, "electronic_permittivity_in_the_slab's_middle_in_r²SCAN": 2.2, "change_of_the_vacuum_level_from_the_clean_face's_in_r²SCAN_eV": 0.11}, "lines": [{"line": "Al 2p3/2", "atom": "Al1", "which_is": "Al in Al2Me6, bonded to 3 C, and to O of the surface", "atoms_like_it_with_itself": 1, "bond_lengths_ang": {"C": [1.96, 1.96, 2.01], "surface O": [1.96]}, "height_over_the_clean_face's_outermost_heavy_atom_ang": 1.6, "binding_energy_eV": {"r²SCAN": 78.44, "HSE06": 78.37, "PBEsol": 78.33}, "shifts": [{"from": "free Al2Me6's Al bonded to 4 C", "eV": {"r²SCAN": -0.53, "HSE06": -0.54, "PBEsol": -0.52}, "initial-state_part_in_r²SCAN_eV": 0.0, "final-state_part_in_r²SCAN_eV": -0.53}], "in_r²SCAN": {"bader_charge_without_and_with_the_hole_e": [2.32, 2.42], "species'_gain_of_bader_electrons_with_the_hole": 0.13, "correction_for_the_hole's_images_already_included_eV": 2.25}}, {"line": "C 1s", "atom": "C2", "which_is": "C in Al2Me6, bonded to 3 H and Al", "atoms_like_it_with_itself": 5, "bond_lengths_ang": {"H": [1.09, 1.09, 1.1], "Al": [1.96]}, "height_over_the_clean_face's_outermost_heavy_atom_ang": 1.3, "binding_energy_eV": {"r²SCAN": 288.71, "HSE06": 288.73, "PBEsol": 288.77}, "shifts": [{"from": "free Al2Me6's C bonded to 3 H and Al", "eV": {"r²SCAN": -0.51, "HSE06": -0.52, "PBEsol": -0.53}, "initial-state_part_in_r²SCAN_eV": 0.19, "final-state_part_in_r²SCAN_eV": -0.7}], "in_r²SCAN": {"bader_charge_without_and_with_the_hole_e": [-0.71, -1.38], "species'_gain_of_bader_electrons_with_the_hole": 0.08, "range_of_the_like_atoms'_initial-state_shifts_from_this_one_eV": [-0.41, 0.11], "correction_for_the_hole's_images_already_included_eV": 2.21}}, {"line": "Al 2p3/2", "atom": "Al3", "which_is": "Al in Al2Me6, bonded to 4 C", "atoms_like_it_with_itself": 1, "bond_lengths_ang": {"C": [1.96, 1.99, 1.99, 2.36]}, "height_over_the_clean_face's_outermost_heavy_atom_ang": 2.9, "binding_energy_eV": {"r²SCAN": 78.11, "HSE06": 78.08, "PBEsol": 78.03}, "shifts": [{"from": "free Al2Me6's Al bonded to 4 C", "eV": {"r²SCAN": -0.86, "HSE06": -0.83, "PBEsol": -0.83}, "initial-state_part_in_r²SCAN_eV": -0.26, "final-state_part_in_r²SCAN_eV": -0.6}], "in_r²SCAN": {"bader_charge_without_and_with_the_hole_e": [2.27, 2.25], "species'_gain_of_bader_electrons_with_the_hole": 0.07, "correction_for_the_hole's_images_already_included_eV": 2.34}}, {"line": "C 1s", "atom": "C4", "which_is": "C in Al2Me6, bonded to 3 H and 2 Al", "atoms_like_it_with_itself": 1, "bond_lengths_ang": {"H": [1.09, 1.09, 1.1], "Al": [2.01, 2.36]}, "height_over_the_clean_face's_outermost_heavy_atom_ang": 2.1, "binding_energy_eV": {"r²SCAN": 289.39, "HSE06": 289.4, "PBEsol": 289.41}, "shifts": [{"from": "free Al2Me6's C bonded to 3 H and 2 Al", "eV": {"r²SCAN": -0.8, "HSE06": -0.8, "PBEsol": -0.81}, "initial-state_part_in_r²SCAN_eV": -0.2, "final-state_part_in_r²SCAN_eV": -0.6}], "in_r²SCAN": {"bader_charge_without_and_with_the_hole_e": [-0.7, -1.44], "species'_gain_of_bader_electrons_with_the_hole": 0.06, "correction_for_the_hole's_images_already_included_eV": 2.29}}, {"line": "O 1s", "atom": "O5", "which_is": "surface O bonded to H and Si, and to Al of the species", "atoms_like_it_with_itself": 1, "bond_lengths_ang": {"H": [0.99], "Si": [1.68], "species Al": [1.96]}, "hydrogen_bonds": ["donated to O, 1.90 Å from the H"], "height_over_the_clean_face's_outermost_heavy_atom_ang": -0.2, "binding_energy_eV": {"r²SCAN": 539.47, "HSE06": 539.45, "PBEsol": 539.34}, "shifts": [{"from": "the substrate's own line", "eV": {"r²SCAN": 1.5, "HSE06": 1.5, "PBEsol": 1.4}, "initial-state_part_in_r²SCAN_eV": 1.39, "final-state_part_in_r²SCAN_eV": 0.11}], "in_r²SCAN": {"bader_charge_without_and_with_the_hole_e": [-1.57, null], "correction_for_the_hole's_images_already_included_eV": 2.11}}], "agreement_of_the_functionals": {"shifts_whose_sign_they_agree_on": 5, "shifts_whose_sign_they_disagree_on": 0, "their_mean_span": "0.04 eV, or 4% of the shifts' mean size"}, "clean_face's_top_atoms'_binding_energies_in_r²SCAN_eV": ["O bonded to H and Si, 0.3 Å deep: 538.52", "O bonded to 2 Si, 1.3 Å deep: 538.13", "O bonded to 2 Si, 1.9 Å deep: 538.04", "O bonded to 2 Si, 2.9 Å deep: 537.98"], "structure": {"about": "In Å, with z along the outward normal. The atoms with lines are numbered, and the rest of the species and the slab's nearest atoms follow.", "cell_ang": [[12.857, 0.0, 0.0], [-2.052, 12.692, 0.0], [0.0, 0.0, 24.0]], "atoms": ["Al1 0.00 0.00 0.00", "C2 -1.66 1.01 -0.26", "Al3 -1.29 -3.93 1.31", "C4 -0.37 -1.92 0.50", "O5 0.79 -0.14 -1.78", "C -3.00 -3.86 0.30", "H -3.55 -2.98 0.65", "H -2.84 -3.77 -0.78", "H -3.64 -4.73 0.48", "C 0.15 -5.21 0.80", "H 0.94 -5.06 1.54", "H 0.63 -5.06 -0.18", "H -0.12 -6.27 0.88", "C -1.43 -3.62 3.25", "H -0.47 -3.35 3.69", "H -2.14 -2.83 3.51", "H -1.76 -4.52 3.76", "C 1.48 0.83 0.97", "H 1.82 1.76 0.49", "H 2.37 0.19 1.05", "H 1.19 1.09 1.99", "H -2.45 0.45 -0.77", "H -2.06 1.35 0.71", "H -1.39 1.89 -0.84", "H 0.55 -2.39 0.84", "H -0.80 -2.39 -0.39", "H -1.09 -1.75 1.30", "H 1.76 0.03 -1.68", "Si 0.36 -0.63 -3.33", "H -3.05 2.57 -1.16", "H -1.10 -5.81 -0.78", "H -4.74 -3.24 -0.99", "O 0.31 3.49 -1.54", "O -3.42 3.13 -1.85", "H -3.90 -6.40 -1.49", "O 1.19 -1.98 -3.59", "O 0.81 0.52 -4.35", "O -2.56 -4.42 -3.36", "O -1.20 -0.96 -3.42", "O -1.56 -6.06 -1.59", "H 0.40 3.98 -0.72", "O -2.56 1.20 -3.50", "O 0.02 -4.28 -2.86", "O -5.41 -2.77 -1.51", "O 3.65 0.24 -1.65", "O -3.74 -1.14 -2.87", "O -4.81 -6.44 -1.82", "Si -1.25 -5.29 -2.97", "H 4.10 -0.58 -1.42", "Si -2.67 -0.37 -3.81", "O 2.83 1.93 -3.35"]}, "run_times": ["the ground state of a slab in VASP, in PBEsol and then r²SCAN and then HSE06, with its answer to a field (138 atoms): 1,189 s on 16 vCPUs (Intel Xeon).", "a core hole of a slab in VASP, in PBEsol and then r²SCAN and then HSE06, 5 runs (138 atoms): 667 to 999 s each on 16 vCPUs (AMD EPYC, Intel Xeon)."]}